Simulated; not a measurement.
{"formula": "Li7SbO6", "space_group": "R3", "property": "electric field gradients and quadrupole couplings", "method": {"name": "r²SCAN", "program": "dft", "known_error": "In our tests on 74 crystals, 83 quadrupole couplings of various elements lay typically 10% from the measured ones, and within 25% four times in five, though small ones can be far off."}, "notes": ["The gradients are for atoms at rest. Vzz is the tensor's principal value of largest size. A coupling is the size of eQVzz/h, for the isotope's tabulated quadrupole moment Q (Stone, IAEA, INDC(NDS)-0833, 2021). A site's number counts its element's sites in the structure's order.", "Spin–orbit coupling is left out, which can move the gradients at and beside Sb. In our tests it moved some heavy elements' by next to nothing, and Bi's in Bi₂Se₃ by over half.", "The remaining notes are on the crystal's structure and ground state.", "A real form can lie above another if it is made at high pressure or temperature. DFT can also misrank two forms, as r²SCAN puts rutile above anatase, and hcp Co above bcc.", "The gap in r²SCAN is typically 20 to 30% too narrow, by our tests."], "caution": "Some of these results are doubtful; see the notes after them.", "values": {"sites": {"Li1": {"Vzz_1e21_V_per_m2": 0.131, "asymmetry": 0.0, "isotope": "7Li", "quadrupole_coupling_size_MHz": 0.126, "highest_NQR_line_MHz": 0.063}, "Li2": {"Vzz_1e21_V_per_m2": -0.168, "asymmetry": 0.89, "isotope": "7Li", "quadrupole_coupling_size_MHz": 0.162, "highest_NQR_line_MHz": 0.091}, "Li3": {"Vzz_1e21_V_per_m2": -0.156, "asymmetry": 0.37, "isotope": "7Li", "quadrupole_coupling_size_MHz": 0.151, "highest_NQR_line_MHz": 0.077}, "Sb": {"Vzz_1e21_V_per_m2": -1.21, "asymmetry": 0.0, "Vzz_axis": "along c", "isotope": "121Sb", "quadrupole_coupling_size_MHz": 15.9, "highest_NQR_line_MHz": 4.76}, "O1": {"Vzz_1e21_V_per_m2": 7.59, "asymmetry": 0.28, "isotope": "17O", "quadrupole_coupling_size_MHz": 4.7, "highest_NQR_line_MHz": 1.39}, "O2": {"Vzz_1e21_V_per_m2": 8.26, "asymmetry": 0.23, "isotope": "17O", "quadrupole_coupling_size_MHz": 5.11, "highest_NQR_line_MHz": 1.52}}}, "structure": {"cell": {"a": 5.535, "c": 14.513}, "sites": [["Li", "3a", 0, 0, 0], ["Li", "9b", 0.0058, 0.3906, 0.4609], ["Li", "9b", 0.0161, 0.7322, 0.565], ["Sb", "3a", 0, 0, 0.3475], ["O", "9b", 0.0484, 0.6738, 0.0962], ["O", "9b", 0.0573, 0.3538, 0.9325]], "relaxed_in": "r²SCAN", "starting_structure": "a calculated one from the Materials Project"}, "ground_state": {"method": "r²SCAN", "program": "dft", "energy_above_hull_meV_per_atom": 23, "magnetic_order": "none"}, "notes_on_the_results": {"notes": ["By Löwdin's projections, Sb's p orbital along the axis of Vzz holds 0.63 electrons, and the two across it 0.63 each on average. These counts move charge from anions to cations, so they compare only between sites with like neighbours, and to about 0.03 electron. In our tests an imbalance of under 0.2 electron followed the gradient poorly.", "Where the asymmetry is near 1, Vzz's sign and axis say little.", "The remaining notes are on the crystal's structure and ground state.", "Another structure of this formula, one from the Materials Project in space group P1, lies 17 meV per atom below the crystal."]}, "run_times": {"this_property": ["r²SCAN single point with electric field gradients (14 atoms, 7×7×7 k-mesh): 14 s on 4 vCPUs (AMD EPYC).", "r²SCAN single point (14 atoms, 7×7×7 k-mesh): 15 s on 4 vCPUs (AMD EPYC).", "Together these used 1.9 vCPU-minutes."]}}